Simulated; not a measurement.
{"series": "ZnS with 24 X on cation sites, in a cell of 48 formula units, stress-free", "what_changes": "the element X", "about": "These values are gathered from the members' own records, and the series may have further members that aren't given here. A pair of members is compared in the methods that have both. The methods disagree on it if two put it in opposite orders, each by more than any stated margin, and it's otherwise too close to tell if one is within that margin. Signs are counted likewise. A percentage is null where the mean size is within the margin. Agreement between methods doesn't show that they're right.", "quantities": [{"quantity": "the rock salt phase's energy over the wurtzite phase's, in meV per formula unit", "methods_and_checks": ["DFT, from structures that the learned potential PET-MAD proposed. Each semilocal functional has its own relaxations, and any other method is a single point on those of r²SCAN+rVV10. Rock salt's cations are always quasi-random. The nearest checks against measurements follow, for r²SCAN+rVV10. The dopant's share past which rock salt is lower than wurtzite, against where it first appears in films: 33% off on 4 values (mark 25%). This missed our marks. It's 49% against 35 to 40% in AlScN, 37% against 58% in ZnMgO, and 19% against 30% in AlCrN."], "members": [{"member": "Mg", "r²SCAN+rVV10": 225.8, "r²SCAN": 284.1, "PBEsol": 201.0, "LDA": 194.6, "HSE06": 299.4}, {"member": "Ca", "note": "No value, as the wurtzite phase stayed polar, but distorted past our own limit of 0.40 Å rms."}, {"member": "Cd", "note": "Its own record lists a doubt. In r²SCAN, the rock salt phase distorted past our own limit of 0.40 Å rms. In PBEsol, the rock salt phase distorted past our own limit of 0.40 Å rms.", "r²SCAN+rVV10": 313.4, "LDA": 337.9, "HSE06": 415.4}], "agreement": {"margin": 2.0, "all methods": {"on_each_member's_sign": {"agree": 2, "disagree": 0}, "on_each_pair's_order": {"agree": 1, "disagree": 0}}, "LDA against r²SCAN+rVV10": {"on_each_member's_sign": {"agree": 2, "disagree": 0}, "on_each_pair's_order": {"agree": 1, "disagree": 0}, "mean_difference": -3.35, "mean_absolute_difference_as_percent_of_the_mean_size": 10.3, "mean_absolute_difference_in_changes_between_members_as_percent_of_their_mean_size": 63.6}, "HSE06 against r²SCAN+rVV10": {"on_each_member's_sign": {"agree": 2, "disagree": 0}, "on_each_pair's_order": {"agree": 1, "disagree": 0}, "mean_difference": 87.8, "mean_absolute_difference_as_percent_of_the_mean_size": 32.6, "mean_absolute_difference_in_changes_between_members_as_percent_of_their_mean_size": 32.4}}}, {"quantity": "the wurtzite phase's gap, in eV", "methods_and_checks": ["DFT, from structures that the learned potential PET-MAD proposed. Each semilocal functional has its own relaxations, and any other method is a single point on those of r²SCAN+rVV10. The gap counts a defect's level. The nearest checks against measurements follow. The HSE06 gap, against AlScN, AlBN, AlYN and ZnMgO films: 12% off on 13 values (mark 10%); the changes are 39% off; 7 of 8 go the right way. This missed our marks."], "members": [{"member": "Mg", "r²SCAN+rVV10": 3.34, "r²SCAN": 3.35, "PBEsol": 2.66, "LDA": 2.69, "HSE06": 3.96}, {"member": "Ca", "note": "No value, as the wurtzite phase stayed polar, but distorted past our own limit of 0.40 Å rms."}, {"member": "Cd", "r²SCAN+rVV10": 2.03, "r²SCAN": 2.04, "PBEsol": 1.48, "LDA": 1.45, "HSE06": 2.69}], "agreement": {"margin": 0.03, "all methods": {"on_each_member's_sign": {"agree": 2, "disagree": 0}, "on_each_pair's_order": {"agree": 1, "disagree": 0}}, "r²SCAN against r²SCAN+rVV10": {"on_each_member's_sign": {"agree": 2, "disagree": 0}, "on_each_pair's_order": {"agree": 1, "disagree": 0}, "mean_difference": 0.01, "mean_absolute_difference_as_percent_of_the_mean_size": 0.4, "mean_absolute_difference_in_changes_between_members_as_percent_of_their_mean_size": 0.0}, "PBEsol against r²SCAN+rVV10": {"on_each_member's_sign": {"agree": 2, "disagree": 0}, "on_each_pair's_order": {"agree": 1, "disagree": 0}, "mean_difference": -0.615, "mean_absolute_difference_as_percent_of_the_mean_size": 22.9, "mean_absolute_difference_in_changes_between_members_as_percent_of_their_mean_size": 9.9}, "LDA against r²SCAN+rVV10": {"on_each_member's_sign": {"agree": 2, "disagree": 0}, "on_each_pair's_order": {"agree": 1, "disagree": 0}, "mean_difference": -0.615, "mean_absolute_difference_as_percent_of_the_mean_size": 22.9, "mean_absolute_difference_in_changes_between_members_as_percent_of_their_mean_size": 5.3}, "HSE06 against r²SCAN+rVV10": {"on_each_member's_sign": {"agree": 2, "disagree": 0}, "on_each_pair's_order": {"agree": 1, "disagree": 0}, "mean_difference": 0.64, "mean_absolute_difference_as_percent_of_the_mean_size": 23.8, "mean_absolute_difference_in_changes_between_members_as_percent_of_their_mean_size": 3.1}}}, {"quantity": "the barrier to uniform reversal by the layered hexagonal structure, in meV per formula unit", "methods_and_checks": ["DFT, from structures that the learned potential PET-MAD proposed. Each semilocal functional has its own relaxations, and any other method is a single point on those of r²SCAN+rVV10. A barrier is its top over the starting state, so it leaves out the larger climb from any lower structure on the way. Barriers have no measured values. The nearest checks against measurements follow, for r²SCAN+rVV10. The steepest slope of a uniform reversal's energy against its polarisation, in stress-free cells, against alloy films' coercive fields: 4.0 times as large on 9 values (mark 50%). This missed our marks. In clamped AlScN it's 6 times. Films switch by nuclei and moving walls. That slope's relative changes, against those of coercive fields: the changes are 39% off; 12 of 14 go the right way. This met our marks."], "members": [{"member": "Mg", "r²SCAN+rVV10": 202.6, "r²SCAN": 211.8, "PBEsol": 180.2, "LDA": 188.7, "HSE06": 205.1}, {"member": "Ca", "note": "No value, as the wurtzite phase stayed polar, but distorted past our own limit of 0.40 Å rms."}, {"member": "Cd", "r²SCAN+rVV10": 254.9, "r²SCAN": 261.5, "PBEsol": 257.5, "LDA": 271.1, "HSE06": 265.9}], "agreement": {"margin": 2.0, "all methods": {"on_each_member's_sign": {"agree": 2, "disagree": 0}, "on_each_pair's_order": {"agree": 1, "disagree": 0}}, "r²SCAN against r²SCAN+rVV10": {"on_each_member's_sign": {"agree": 2, "disagree": 0}, "on_each_pair's_order": {"agree": 1, "disagree": 0}, "mean_difference": 7.9, "mean_absolute_difference_as_percent_of_the_mean_size": 3.5, "mean_absolute_difference_in_changes_between_members_as_percent_of_their_mean_size": 5.0}, "PBEsol against r²SCAN+rVV10": {"on_each_member's_sign": {"agree": 2, "disagree": 0}, "on_each_pair's_order": {"agree": 1, "disagree": 0}, "mean_difference": -9.9, "mean_absolute_difference_as_percent_of_the_mean_size": 5.5, "mean_absolute_difference_in_changes_between_members_as_percent_of_their_mean_size": 47.8}, "LDA against r²SCAN+rVV10": {"on_each_member's_sign": {"agree": 2, "disagree": 0}, "on_each_pair's_order": {"agree": 1, "disagree": 0}, "mean_difference": 1.15, "mean_absolute_difference_as_percent_of_the_mean_size": 6.6, "mean_absolute_difference_in_changes_between_members_as_percent_of_their_mean_size": 57.6}, "HSE06 against r²SCAN+rVV10": {"on_each_member's_sign": {"agree": 2, "disagree": 0}, "on_each_pair's_order": {"agree": 1, "disagree": 0}, "mean_difference": 6.75, "mean_absolute_difference_as_percent_of_the_mean_size": 3.0, "mean_absolute_difference_in_changes_between_members_as_percent_of_their_mean_size": 16.3}}}, {"quantity": "the barrier on the lowest free path found, in meV per formula unit", "methods_and_checks": ["DFT, from structures that the learned potential PET-MAD proposed. Each semilocal functional has its own relaxations, and any other method is a single point on those of r²SCAN+rVV10. A barrier is its top over the starting state, so it leaves out the larger climb from any lower structure on the way. On a free path the rows of atoms needn't reverse in step, so its barrier depends on the cell's size. The main method is r²SCAN+rVV10. The other methods have only the saddle that is highest in the main one. Barriers have no measured values. The nearest checks against measurements follow, for r²SCAN+rVV10. The steepest slope of a uniform reversal's energy against its polarisation, in stress-free cells, against alloy films' coercive fields: 4.0 times as large on 9 values (mark 50%). This missed our marks. In clamped AlScN it's 6 times. Films switch by nuclei and moving walls. That slope's relative changes, against those of coercive fields: the changes are 39% off; 12 of 14 go the right way. This met our marks."], "members": [{"member": "Mg", "r²SCAN+rVV10": 67.9, "r²SCAN": 63.3, "PBEsol": 62.0, "LDA": 67.9, "HSE06": 59.0}, {"member": "Ca", "note": "No value, as the wurtzite phase stayed polar, but distorted past our own limit of 0.40 Å rms."}, {"member": "Cd", "r²SCAN+rVV10": 78.3, "r²SCAN": 71.1, "PBEsol": 70.6, "LDA": 79.6, "HSE06": 65.1}], "agreement": {"margin": 2.0, "all methods": {"on_each_member's_sign": {"agree": 2, "disagree": 0}, "on_each_pair's_order": {"agree": 1, "disagree": 0}}, "r²SCAN against r²SCAN+rVV10": {"on_each_member's_sign": {"agree": 2, "disagree": 0}, "on_each_pair's_order": {"agree": 1, "disagree": 0}, "mean_difference": -5.9, "mean_absolute_difference_as_percent_of_the_mean_size": 8.1, "mean_absolute_difference_in_changes_between_members_as_percent_of_their_mean_size": 25.0}, "PBEsol against r²SCAN+rVV10": {"on_each_member's_sign": {"agree": 2, "disagree": 0}, "on_each_pair's_order": {"agree": 1, "disagree": 0}, "mean_difference": -6.8, "mean_absolute_difference_as_percent_of_the_mean_size": 9.3, "mean_absolute_difference_in_changes_between_members_as_percent_of_their_mean_size": 17.3}, "LDA against r²SCAN+rVV10": {"on_each_member's_sign": {"agree": 2, "disagree": 0}, "on_each_pair's_order": {"agree": 1, "disagree": 0}, "mean_difference": 0.65, "mean_absolute_difference_as_percent_of_the_mean_size": 0.9, "mean_absolute_difference_in_changes_between_members_as_percent_of_their_mean_size": 12.5}, "HSE06 against r²SCAN+rVV10": {"on_each_member's_sign": {"agree": 2, "disagree": 0}, "on_each_pair's_order": {"agree": 1, "disagree": 0}, "mean_difference": -11.1, "mean_absolute_difference_as_percent_of_the_mean_size": 15.1, "mean_absolute_difference_in_changes_between_members_as_percent_of_their_mean_size": 41.3}}}, {"quantity": "the polarisation that reverses by the layered hexagonal structure, in μC/cm²", "methods_and_checks": ["DFT, from structures that the learned potential PET-MAD proposed. Each semilocal functional has its own relaxations, and any other method is a single point on those of r²SCAN+rVV10. The nearest checks against measurements follow, for r²SCAN+rVV10. The polarisation, against the remanent one of AlScN, AlBN, AlYN, AlGdN, GaScN and ZnMgO films: 7% off on 15 values (mark 10%); the changes are 37% off; 6 of 6 go the right way. This met our marks."], "members": [{"member": "Mg", "r²SCAN+rVV10": 59.5, "r²SCAN": 59.1, "PBEsol": 59.5, "LDA": 60.9}, {"member": "Ca", "note": "No value, as the wurtzite phase stayed polar, but distorted past our own limit of 0.40 Å rms."}, {"member": "Cd", "r²SCAN+rVV10": 58.2, "r²SCAN": 57.6, "PBEsol": 58.6, "LDA": 60.2}], "agreement": {"margin": 0.3, "all methods": {"on_each_member's_sign": {"agree": 2, "disagree": 0}, "on_each_pair's_order": {"agree": 1, "disagree": 0}}, "r²SCAN against r²SCAN+rVV10": {"on_each_member's_sign": {"agree": 2, "disagree": 0}, "on_each_pair's_order": {"agree": 1, "disagree": 0}, "mean_difference": -0.5, "mean_absolute_difference_as_percent_of_the_mean_size": 0.8, "mean_absolute_difference_in_changes_between_members_as_percent_of_their_mean_size": 15.4}, "PBEsol against r²SCAN+rVV10": {"on_each_member's_sign": {"agree": 2, "disagree": 0}, "on_each_pair's_order": {"agree": 1, "disagree": 0}, "mean_difference": 0.2, "mean_absolute_difference_as_percent_of_the_mean_size": 0.3, "mean_absolute_difference_in_changes_between_members_as_percent_of_their_mean_size": 30.8}, "LDA against r²SCAN+rVV10": {"on_each_member's_sign": {"agree": 2, "disagree": 0}, "on_each_pair's_order": {"agree": 1, "disagree": 0}, "mean_difference": 1.7, "mean_absolute_difference_as_percent_of_the_mean_size": 2.9, "mean_absolute_difference_in_changes_between_members_as_percent_of_their_mean_size": 46.2}}}]}